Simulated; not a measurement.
{"formula": "Hf3Ti2Al3", "space_group": "P6_3/mcm", "property": "orbital make-up of the electronic states", "method": {"name": "r²SCAN, with Löwdin's projections of the states", "program": "our DFT code", "known_error": "In our tests on 61 crystals, our DFT code and VASP agreed within 0.05 eV on a centre and 1 point on a share nine times in ten, but another choice of orbitals often changes a share by 10 to 60% of itself, and typically moves a centre by 0.1 eV, or by 0.3 for an early metal's d and 0.7 for a metal's p."}, "notes": ["Our DFT code projects the states on free atoms' orbitals, made orthogonal by Löwdin's method, and our own script averages over energy, so counts and shares are approximate.", "A shell's centre is the mean energy of the middle 80% of its filled states, over all its element's atoms, and its marks are the means around their 10% and 90% points. Its count includes its share of the bonds, so a formally empty shell has one too.", "Energies are from the Fermi level, and states are counted down to −17 eV. A shell may have gaps between its marks, so its centre is a mean and needn't be a level. Weight in a distant band can pull a mark far out, and the centre too.", "Densities of states are of both spins, and are converged to about 5%, except beside narrow peaks and in dips. Those at the Fermi level are averaged over about 0.1 eV, so beside a steep edge they take in its tail.", "The rest of the states lies in shells that aren't named, such as most elements' outer s, or in no orbital, as between the atoms. Most metals' empty p shells aren't projected on, so their neighbours' counts and shares take in part of that weight.", "These states are calculated without spin–orbit coupling, which would split Hf 5d.", "The remaining notes are on the crystal's structure and ground state.", "r²SCAN can give a metal moments that are too large, or that the real one lacks, and can choose the wrong order."], "structure": {"cell": {"a": 7.987, "c": 5.41}, "sites": [["Hf", "6g", 0.2368, 0, 0.25], ["Ti", "4d", "1/3", "2/3", 0], ["Al", "6g", 0.5956, 0, 0.25]], "relaxed_in": "r²SCAN", "starting_structure": "a calculated one, made by putting other elements into a structure from the Materials Project or the Crystallography Open Database and relaxing it with the learned potential PET-OMat"}, "values": {"filled_shells": {"Hf 5d": {"electrons_per_atom": 3.0, "centre_eV": -1.39, "lower_mark_eV": -4.1, "upper_mark_eV": -0.2}, "Ti 3d": {"electrons_per_atom": 2.8, "centre_eV": -1.1, "lower_mark_eV": -3.5, "upper_mark_eV": -0.2}, "Al 3p": {"electrons_per_atom": 2.5, "centre_eV": -1.99, "lower_mark_eV": -5.1, "upper_mark_eV": -0.4}}, "states_at_the_fermi_level_per_eV_per_atom": 0.86, "mean_states_per_eV_per_atom_in_ranges_from_the_fermi_level": {"−1.5 to 0 eV": 1.19, "−0.3 to 0 eV": 1.23, "0 to 0.3 eV": 0.46, "0 to 1.5 eV": 0.68}, "shares_at_the_fermi_level_percent": {"Hf 5d": 48, "Ti 3d": 34, "Al 3p": 13, "the rest": 5}, "states_at_the_fermi_level_per_eV_per_atom_of_its_element": {"Hf 5d": 1.1, "Ti 3d": 1.16, "Al 3p": 0.3}}, "ground_state": {"method": "r²SCAN", "program": "our DFT code", "energy_above_hull_meV_per_atom": 14, "magnetic_order": "antiferromagnetic"}, "notes_on_the_results": {"notes": ["Within 1.5 eV of the Fermi level the density of states, per eV and atom and averaged over about 0.1 eV, is highest (1.75) at −1.00 eV. It stays above half of that from −1.23 to −0.03 eV. Within 1.5 eV of the Fermi level it is lowest (0.24) at +0.30 eV."]}, "run_times": {"this_property": ["Our DFT code, r²SCAN single point with density of states (16 atoms, 175 k-points, 1,200-point k-mesh for the density of states, spin-polarised): 78 s on 16 vCPUs (AMD EPYC)."]}}